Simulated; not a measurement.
{"formula": "Rb6GeF12", "space_group": "R-3", "property": "magnetic ground state among collinear orders", "method": {"name": "r²SCAN", "program": "dft", "known_error": "On oxides and halides that come out as metals without a U in our tests, it told rightly whether a magnet has a net moment or is an antiferromagnet in 25 of 44, and gave moments to 32 of 38 that have no magnetic order. Its competing phases and elements may have used any of our builds. Put on one zero, their energies agreed within 0.13 meV per atom in nine of ten, but about one magnetic run in fifty ended in another state."}, "notes": ["The moments are spins alone, and a site's is that within a sphere whose radius is about 0.4 of its atom's shortest bond.", "A label such as F2 counts that element's sites, in the structure's order.", "r²SCAN can give a metal moments that are too large, or that the real one lacks, and can choose the wrong order."], "caution": "Some of these results are doubtful; see the notes after them.", "structure": {"cell": {"a": 11.367, "c": 10.805}, "sites": [["Rb", "18f", 0.0688, 0.4833, 0.325], ["Ge", "3a", 0, 0, 0], ["F", "18f", 0.0367, 0.1455, 0.9047], ["F", "18f", 0.0812, 0.26, 0.402]], "relaxed_in": "r²SCAN", "starting_structure": "a calculated one from the Alexandria database"}, "values": {"magnetic_order": "ferromagnetic", "kind_of_order_is_decided_in_this_method": false, "net_moment_μB_per_formula_unit": 2.0, "magnetisation_T": 0.058, "site_moments_μB": {"F2": 0.33}, "spin_polarisation_at_fermi_level_percent": -100, "whole_band_gap_of_the_insulating_spin_eV": 6.8, "list_of_orders": [{"order": "parallel spins", "energy_meV_per_magnetic_atom": 0}, {"order": "spins opposed in 1/3 of the F2–F2 pairs at 3.37 Å", "energy_meV_per_magnetic_atom": 1.8}, {"order": "spins opposed in 2/3 of the F2–F2 pairs at 3.37 Å", "energy_meV_per_magnetic_atom": 3.1}, {"order": "spins opposed in all of the F2–F2 pairs at 3.37 Å", "energy_meV_per_magnetic_atom": 3.8}]}, "ground_state": {"method": "r²SCAN", "program": "dft", "energy_above_hull_meV_per_atom": 79}, "notes_on_the_results": {"notes": ["By their coarse meshes of k-points, the list's energies can be several meV off.", "The polarisation is averaged over about 0.1 eV, and is negative since it favours the minority spin.", "The magnetic order is undecided, since the lowest states are too close to rank with confidence. One of them has opposed spins and no net moment, and the values are for another.", "This is the lowest state found from 12 collinear starts. The list's distances and energies, per magnetic atom, are from rougher runs with fewer k-points, on the structure relaxed from parallel spins. With the full k-points, and relaxed only where that promised a gain, the best other state lies 1.8 meV per magnetic atom higher. The list leaves out the state without moments, which lies at +137. The atoms that count as magnetic here are half of the F.", "The ground state's Fermi level lies less than 0.1 eV above a gap of about 1.1 eV, with 1 electron between them for every 19 atoms, and less than 0.1 eV below a gap of about 5.2 eV, with 2 holes between them for every 19 atoms. It is a half-metal, with its gap in the majority spin. The crystal's carriers and moments are those of holes in its anions' p bands. A functional without exact exchange spreads such holes too far, and so can a hybrid on the same symmetric structure. A real crystal would probably trap them, on single anions or in bonds between two, and not be a magnetic metal."]}}